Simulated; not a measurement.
{"property": "segregation of a dopant, solute or vacancy to a planar fault", "host": "Cu", "host_structure": "fcc", "fault": "coherent twin boundary on (1 1 1)", "guest": "La on a site of Cu", "series": ["Guests on sites of Cu at the coherent twin boundary on (1 1 1) in fcc Cu"], "definition": "A segregation energy is that of the cell with the guest at a site, less that with it at the reference, 8.3 Å from the fault's middle. A negative one means that the fault binds the guest.", "method": "r²SCAN, with plane waves and PAW, in a fixed periodic cell of 192 sites, in which the faults lie 17 Å apart and the guest 8.8 Å from its images. The learned potential PET-MAD, which knows no charge, relaxed 15 starts, with the guest or its neighbours pushed off each site. r²SCAN relaxed every atom, from each ideal site, keeping each start's symmetry. The plane waves faded out smoothly about a cutoff of 450 eV, with Gaussian smearing of 0.2 eV, and energies are taken to zero width. It was relaxed on 4×4×1 k-points, and its energy is on 7×7×2. The DFT code's search for lower electronic states ran on each final structure, on the coarser mesh, and included magnetic ones. PBEsol and RPBE repeated the main sites as single points on r²SCAN's structures, at 360 and 360 eV. The structures were scaled by 0.997 for PBEsol and 1.027 for RPBE, which brings the pure host to that functional's own volume. There is no spin–orbit coupling, and no vibration or temperature. Neighbours are listed out to 3.08 Å, or to 1.22 times the nearest one's distance if that is more.", "known_errors": "No segregation energy has been checked directly. The changes that they imply in an intrinsic fault's energy missed their check against four measured alloys of Cu and Ag, with 5 to 10% of solute: all fell, as measured, but the median error was 75% (8 mJ/m²), and the three of Cu fell too far. Wider or longer cells, or denser k-meshes, moved the energies of ten substitutional solutes in nonmagnetic elemental metals by 0.005 eV (5%) on average, and at most by 0.02. Larger cells weren't tried in compounds. A search with three times the starts and no symmetry changed one of 13 cases drawn at random, none of them an interstitial, by over 0.01 eV. That was Ni in TiN, by 0.06, which can leave its site in several directions. A metal's expansion is an estimate, corrected by the finer mesh's stress and a guessed stiffness, and can differ by 0.05 Å from its relaxed structure's.", "segregation_energy_on_the_site_nearest_the_fault's_middle_eV": {"r2SCAN": -0.048, "PBEsol": -0.05, "RPBE": -0.048}, "agreement": "The methods agree on the sign. They span 0.002, or 4% of their mean size.", "lowest_site_near_the_fault": {"height_ang": -2.07, "segregation_energy_eV": {"r2SCAN": -0.059, "PBEsol": -0.059, "RPBE": -0.048}}, "sites": [{"height_ang": 0.0, "segregation_energy_eV": {"r2SCAN": -0.048, "PBEsol": -0.05, "RPBE": -0.048}, "r2SCAN": {"without_the_guest": {"stacking": "hexagonal", "neighbours_ang": "12 Cu at 2.530", "bader_charge_e": 0.0}, "neighbours_ang": "6 Cu at 2.688, 6 Cu at 2.759", "move_off_the_site_ang": 0.0, "bader_charge_e": 1.11, "segregation_on_the_coarser_mesh_eV": -0.047}}, {"height_ang": -2.07, "segregation_energy_eV": {"r2SCAN": -0.059, "PBEsol": -0.059, "RPBE": -0.048}, "r2SCAN": {"without_the_guest": {"stacking": "cubic", "neighbours_ang": "9 Cu at 2.528, 3 Cu at 2.532", "bader_charge_e": 0.0}, "neighbours_ang": "6 Cu at 2.685, 3 Cu at 2.740, 3 Cu at 2.759", "move_off_the_site_ang": 0.02, "bader_charge_e": 1.1, "segregation_on_the_coarser_mesh_eV": -0.063}}, {"height_ang": -4.13, "segregation_energy_eV": {"r2SCAN": 0.014}, "r2SCAN": {"without_the_guest": {"stacking": "cubic", "neighbours_ang": "12 Cu at 2.528", "bader_charge_e": 0.0}, "neighbours_ang": "6 Cu at 2.686, 6 Cu at 2.750", "move_off_the_site_ang": 0.0, "bader_charge_e": 1.1, "segregation_on_the_coarser_mesh_eV": 0.006}}, {"height_ang": -6.2, "segregation_energy_eV": {"r2SCAN": 0.005}, "r2SCAN": {"without_the_guest": {"stacking": "cubic", "neighbours_ang": "12 Cu at 2.528", "bader_charge_e": 0.0}, "neighbours_ang": "6 Cu at 2.686, 6 Cu at 2.751", "move_off_the_site_ang": 0.0, "bader_charge_e": 1.1, "segregation_on_the_coarser_mesh_eV": 0.003}}, {"height_ang": -8.26, "role": "the reference", "stands_at_eV": 0.0, "r2SCAN": {"without_the_guest": {"stacking": "cubic", "neighbours_ang": "12 Cu at 2.528", "bader_charge_e": 0.0}, "neighbours_ang": "6 Cu at 2.686, 6 Cu at 2.750", "move_off_the_site_ang": 0.0, "bader_charge_e": 1.1}}], "change_in_the_fault's_energy_for_each_percent_of_those_sites_mJ_per_m2": {"about": "It's an estimate for dilute guests spread at random, with no segregation. One part sums the energies on the 5 atomic planes of Cu nearest the fault, and is uncertain by about 0.7, from the reference alone. The other is from the fault's own stress, as each per cent changes the lattice by +0.654%, taken as alike along all axes.", "r2SCAN": -2.8, "its_parts": {"from_the_sites": -4.0, "from_the_lattice": 1.1}}, "relaxation_volume_at_the_reference_from_the_cell's_pressure_r2SCAN_ang3": 22.4, "clean_fault_r2SCAN": {"energy_mJ_per_m2": 24.3, "expansion_along_the_normal_ang": 0.01, "volume_for_each_site_ang3": 11.43}, "perfect_crystal_r2SCAN": {"space_group": "Fm-3m (225)", "unstrained_cell_to_which_the_indices_refer": {"a_ang": 3.576, "b_ang": 3.576, "c_ang": 3.576, "alpha": 90.0, "beta": 90.0, "gamma": 90.0}, "bulk_modulus_at_fixed_shape_and_sites_GPa": 162}, "structures_r2SCAN": {"about": "The atoms are those nearest the guest, in Å from it, with z along the fault's normal.", "cell_ang": [[7.585, -4.379, 0.0], [0.0, 8.759, 0.0], [0.0, 0.0, 33.043]], "at_a_height_of_0.0_ang": ["La 0.000 0.000 0.000", "Cu 1.385 2.304 0.000", "Cu 2.687 0.047 0.000", "Cu -1.303 -2.351 0.000", "Cu 1.303 -2.351 0.000", "Cu -2.687 0.047 0.000", "Cu -1.385 2.304 0.000", "Cu -1.351 0.780 -2.275", "Cu -1.351 0.780 2.275", "Cu 0.000 -1.560 -2.275", "Cu 0.000 -1.560 2.275", "Cu 1.351 0.780 -2.275", "Cu 1.351 0.780 2.275", "Cu -2.487 -1.436 -2.081", "Cu -2.487 -1.436 2.081", "Cu 2.487 -1.436 -2.081", "Cu 2.487 -1.436 2.081", "Cu 0.000 2.872 -2.081", "Cu 0.000 2.872 2.081", "Cu -3.751 -2.166 0.000", "Cu 0.000 4.332 0.000", "Cu 3.751 -2.166 0.000", "Cu -2.566 2.932 -2.113", "Cu -2.566 2.932 2.113", "Cu 1.257 -3.688 -2.113", "Cu 1.257 -3.688 2.113", "Cu -1.268 -0.732 -4.230", "Cu -1.268 -0.732 4.230", "Cu 0.000 1.465 -4.230", "Cu 0.000 1.465 4.230"], "at_the_reference": ["La 0.000 0.000 0.000", "Cu 1.343 2.327 0.000", "Cu 2.686 0.000 0.000", "Cu -1.343 -2.327 0.000", "Cu 1.343 -2.327 0.000", "Cu -2.686 0.000 0.000", "Cu -1.343 2.327 0.000", "Cu 1.350 0.780 -2.266", "Cu -1.350 -0.780 2.266", "Cu 1.350 -0.780 2.266", "Cu 0.000 -1.559 -2.266", "Cu 0.000 1.559 2.266", "Cu -1.350 0.780 -2.266", "Cu 2.501 1.444 2.089", "Cu -2.501 -1.444 -2.089", "Cu 0.000 -2.888 2.089", "Cu 2.501 -1.444 -2.089", "Cu -2.501 1.444 2.089", "Cu 0.000 2.888 -2.089", "Cu 3.793 2.190 0.000", "Cu 0.000 4.379 0.000", "Cu 3.793 -2.190 0.000", "Cu 2.557 -2.933 2.107", "Cu 1.261 -3.681 -2.107", "Cu -1.261 3.681 2.107", "Cu -2.557 2.933 -2.107", "Cu 1.268 0.732 4.223", "Cu -1.268 -0.732 -4.223", "Cu 0.000 -1.464 4.223", "Cu 1.268 -0.732 -4.223"]}, "run_times": ["r²SCAN relaxation of the perfect crystal, in the DFT code (1 atoms): 12 s on 8 vCPUs (AMD EPYC).", "r²SCAN relaxation of a fault, with single points of it and of the perfect crystal, in the DFT code, in which at least one calculation stopped for want of memory (16 atoms): 551 s on 16 vCPUs (AMD EPYC).", "a search of a guest's sites and forms on the learned potential PET-MAD (192 atoms): 68 s on 16 vCPUs (Intel Xeon).", "r²SCAN runs of the wide cell without a guest, in the DFT code, 2 runs (192 atoms): 58 to 359 s each on 16 vCPUs (AMD EPYC).", "r²SCAN relaxation and single point of a guest at one site, in the DFT code, 5 runs (192 atoms): 1,603 to 2,090 s each on 16 vCPUs (AMD EPYC).", "PBEsol search for the perfect crystal's volume, in the DFT code (1 atoms): 4 s on 8 vCPUs (AMD EPYC).", "PBEsol single points on r²SCAN's structures, in the DFT code, 3 runs (192 atoms): 500 to 1,306 s each on 16 vCPUs (AMD EPYC).", "RPBE search for the perfect crystal's volume, in the DFT code (1 atoms): 6 s on 8 vCPUs (AMD EPYC).", "RPBE single points on r²SCAN's structures, in the DFT code, 3 runs (192 atoms): 530 to 755 s each on 16 vCPUs (AMD EPYC)."]}